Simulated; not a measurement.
{"material": "amorphous SiO₂/largely crystalline HfO₂ with an oxide layer of 50% Y and 50% Zr", "family": "dipole layers between amorphous silica and largely crystalline hafnia", "design": {"dopant": "Y", "codopant": "Zr", "share": 50}, "added_cations_1e14_per_cm2": {"Y": 3.63, "Zr": 3.63}, "method": "Learned potentials made this structure. NEP89 quenched the two films, and PET-MAD relaxed them, and then, with every mass set to 25 u, melted the middle of the stack at 5000 K, held it at 3200 K for 4.5 ps, cooled it to 1400 K in 9 ps and then to 100 K, and relaxed it. r²SCAN at 500 eV (PAW, Γ point, dipole correction) then relaxed it for up to 12 steps, towards 0.12 eV/Å. Atoms tagged 0 stayed where the potentials put them, and those tagged 2 moved as one body. The undoped stacks' and crystalline oxides' values were calculated beforehand in the DFT code, with the same PAW files. A threshold shift is the vacuum step of a blank, which is the same stack with a layer of HfO₂, less this stack's.", "check_against_measurements": "This method missed its check: for six elements, differences between mean shifts were 0.32 V off, where 0.25 was allowed and predicting no change gives 0.44. That supports a large change's direction, and not its size. The other quantities are unchecked. Measured with Y alone, in other stacks: −0.14 V for 0.1 nm of its oxide, and −0.22 V for 0.7 nm (Zheng et al., IEEE Transactions on Electron Devices, 2022). No measured shift was compared for Zr.", "limits": "There is no silicon channel, gate metal or fixed charge, and the layer was put at the interface by hand. The potentials have no explicit long-range electrostatics. PET-MAD's energies favour large dipoles more than r²SCAN's do, so it probably exaggerates differences between layers. The slab's free faces can set its gap. The melt's height is fixed by an assumed volume for each oxide, which the added thickness mostly repeats.", "note": "This is one small glass. Its step scatters from glass to glass by 0.6 to 1.2 V, depending on the layer, so only the mean of many is a prediction. A state's shares are as the DFT code divides it among the atoms, and another division would give other shares.", "zero_of_the_shifts": "The blank only adds HfO₂ to HfO₂, which should shift nothing, yet its vacuum step lies 0.26 ± 0.05 V from that of the stack with no layer, for an unknown cause. So the zero of these shifts is unsure by about that much, and those from the blank were mostly more negative than the measured ones.", "threshold_shift_of_all_cells_V": {"mean": -0.286, "standard_error": 0.068, "cells": 128, "mean_from_the_stack_with_no_layer": -0.021}, "r2SCAN": {"vacuum_step_hafnia_less_silica_eV": -0.9, "slab_gap_eV": 4.139, "highest_filled_state_shares": {"Si": 0.0, "O": 0.94, "Hf": 0.04, "Zr": 0.01, "Y": 0.01}, "lowest_empty_state_shares": {"Si": 0.01, "O": 0.42, "Hf": 0.13, "Zr": 0.39, "Y": 0.05}, "threshold_shift_V": -0.573, "largest_force_left_eV_per_angstrom": 0.114, "dopants": {"Y": {"effective_coordination_number": 4.93, "oxygen_bond_angstrom": 2.257, "share_of_its_oxygens_on_Si": 0.26, "share_of_its_oxygens_on_Hf": 0.53}, "Zr": {"effective_coordination_number": 5.07, "oxygen_bond_angstrom": 2.072, "share_of_its_oxygens_on_Si": 0.24, "share_of_its_oxygens_on_Hf": 0.47}}, "Si_O_Si_bridges": 45, "oxygens_on_one_Si": 6, "O_O_bonds": 0}, "structure_from_the_learned_potentials": {"cell_angstrom": [10.5, 10.5, 29.0], "elements": "Si Si O O O O O Si O O Si O O O Si O O O Si O O Si Si O O O O Si O O O O Si O Si O Si O Si O O O O O Si O Si Si Si O O Si Si O O O O O O Si O O O O O Si O Si Si O Si O O O O Hf O Hf Hf Hf O O O O O O Hf Hf Hf O O O Hf Hf Hf O O O O O Hf O O O O Hf Hf O O Hf O Hf O O O Hf Hf O O O Hf Hf O O Hf O Hf Hf O Hf O Hf O O O O O O O O O O O O O O O Zr O O O Y Zr O Zr O O Zr O Y O O Y O Y O", "tags": "0001110101000000110010010001101100011110110111111000000001011011000101102221221221121121121221121121222211112222121212121211112221221111111122221111111111111111111111", "positions_angstrom": [[7.484, 8.54, 6.19], [7.099, 0.85, 6.179], [1.597, 6.34, 5.848], [5.651, 0.521, 12.035], [5.413, 4.533, 12.103], [8.24, 0.285, 11.493], [4.735, 9.194, 8.857], [2.59, 7.386, 11.138], [6.748, 2.186, 5.312], [0.317, 0.608, 10.955], [2.865, 2.581, 6.315], [6.34, 3.605, 7.423], [8.898, 7.745, 6.237], [1.711, 3.65, 5.878], [1.023, 4.974, 6.489], [5.766, 0.5, 7.078], [1.143, 2.946, 13.79], [8.071, 4.746, 11.925], [5.43, 6.338, 5.954], [4.28, 2.982, 5.675], [6.874, 2.563, 11.005], [6.027, 9.98, 8.329], [9.657, 0.68, 8.009], [9.792, 2.91, 11.366], [5.428, 6.012, 7.569], [2.886, 7.628, 7.805], [1.308, 4.886, 8.091], [3.967, 4.941, 11.41], [1.509, 6.445, 10.355], [9.919, 5.189, 6.298], [6.593, 0.364, 9.543], [0.164, 5.092, 12.546], [6.574, 5.019, 8.206], [10.076, 2.051, 8.803], [5.82, 3.424, 5.882], [1.62, 2.814, 10.174], [6.846, 0.951, 11.01], [2.834, 4.646, 12.547], [1.433, 4.532, 13.419], [6.456, 7.503, 5.524], [3.847, 1.588, 10.475], [9.89, 5.082, 9.984], [7.07, 8.876, 7.738], [2.52, 7.716, 12.687], [6.737, 4.152, 11.217], [6.531, 4.856, 9.786], [9.616, 4.524, 11.467], [4.138, 1.167, 12.041], [9.574, 10.04, 10.776], [3.097, 2.569, 7.914], [2.08, 8.963, 5.718], [1.762, 10.338, 6.549], [2.645, 7.499, 6.2], [8.332, 1.097, 7.198], [2.472, 10.2, 7.993], [7.482, 9.965, 5.378], [10.321, 6.966, 8.248], [2.637, 8.731, 10.226], [4.007, 6.961, 5.511], [0.574, 5.869, 9.194], [3.182, 0.005, 12.654], [2.395, 1.121, 5.794], [9.393, 10.022, 9.144], [3.798, 4.116, 10.022], [0.201, 0.15, 6.878], [9.241, 6.435, 7.127], [7.943, 5.784, 7.818], [0.206, 2.089, 10.312], [3.154, 8.936, 8.726], [9.692, 8.778, 11.714], [3.103, 2.733, 9.547], [5.884, 4.93, 5.226], [5.596, 4.118, 21.758], [5.598, 7.618, 21.751], [8.124, 0.624, 21.952], [0.605, 7.874, 19.133], [8.121, 7.622, 21.949], [4.34, 0.618, 23.335], [5.514, 0.722, 19.506], [9.589, 4.12, 23.347], [2.87, 7.615, 21.942], [5.602, 9.878, 16.264], [4.17, 5.602, 19.715], [0.349, 0.631, 21.754], [3.941, 0.258, 18.26], [1.448, 5.852, 19.939], [4.341, 4.116, 23.34], [8.152, 2.647, 18.432], [3.576, 9.139, 16.989], [5.63, 2.37, 23.715], [9.572, 4.334, 15.178], [0.345, 4.118, 21.764], [9.59, 7.621, 23.336], [8.007, 6.04, 18.305], [0.408, 3.968, 19.653], [3.19, 2.364, 23.77], [2.922, 9.864, 15.184], [1.617, 8.841, 17.43], [0.381, 9.372, 23.698], [6.743, 5.91, 20.104], [1.758, 9.368, 22.231], [0.348, 7.617, 21.753], [2.874, 0.621, 21.944], [3.191, 9.366, 23.756], [9.931, 9.617, 18.701], [0.469, 0.563, 19.616], [5.493, 4.112, 19.626], [9.628, 2.169, 19.675], [8.44, 5.876, 23.768], [9.593, 0.622, 23.338], [5.6, 0.628, 21.756], [1.754, 2.368, 22.244], [3.67, 7.644, 18.436], [5.629, 9.369, 23.702], [4.324, 2.505, 19.351], [7.006, 5.87, 22.24], [2.832, 2.213, 17.94], [8.121, 4.121, 21.961], [6.823, 4.195, 18.125], [3.191, 5.871, 23.766], [5.324, 7.453, 19.638], [7.008, 9.372, 22.239], [1.66, 2.326, 20.116], [6.403, 7.372, 17.965], [6.65, 8.106, 15.975], [6.814, 2.425, 20.135], [4.338, 7.615, 23.33], [1.753, 5.865, 22.243], [8.442, 9.371, 23.767], [2.783, 5.676, 18.161], [0.38, 5.873, 23.714], [7.006, 2.372, 22.246], [6.072, 9.345, 19.986], [1.207, 1.062, 17.802], [9.326, 7.074, 19.266], [6.024, 2.51, 15.524], [4.527, 7.68, 15.72], [6.851, 1.059, 18.046], [1.578, 9.396, 20.164], [0.405, 0.716, 14.834], [8.442, 2.37, 23.774], [5.629, 5.869, 23.707], [0.382, 2.368, 23.717], [2.87, 4.117, 21.958], [3.983, 4.407, 17.19], [8.9, 1.853, 16.669], [3.078, 2.113, 15.906], [2.333, 1.098, 14.295], [6.663, 8.349, 13.96], [3.912, 2.26, 13.24], [10.179, 8.066, 14.925], [10.426, 9.846, 16.528], [10.365, 6.222, 15.67], [9.332, 4.411, 18.485], [6.992, 0.861, 15.967], [8.168, 9.518, 15.948], [8.312, 6.621, 16.395], [9.658, 2.412, 14.82], [0.944, 6.449, 17.409], [8.669, 9.297, 13.64], [4.0, 6.509, 11.018], [1.598, 5.42, 14.743], [4.126, 8.627, 13.753], [8.205, 1.118, 14.214], [4.407, 3.666, 15.126], [1.676, 3.9, 18.115]]}, "structure_after_r2SCAN": {"cell_angstrom": [10.5, 10.5, 29.0], "elements": "Si Si O O O O O Si O O Si O O O Si O O O Si O O Si Si O O O O Si O O O O Si O Si O Si O Si O O O O O Si O Si Si Si O O Si Si O O O O O O Si O O O O O Si O Si Si O Si O O O O Hf O Hf Hf Hf O O O O O O Hf Hf Hf O O O Hf Hf Hf O O O O O Hf O O O O Hf Hf O O Hf O Hf O O O Hf Hf O O O Hf Hf O O Hf O Hf Hf O Hf O Hf O O O O O O O O O O O O O O O Zr O O O Y Zr O Zr O O Zr O Y O O Y O Y O", "tags": "0001110101000000110010010001101100011110110111111000000001011011000101102221221221121121121221121121222211112222121212121211112221221111111122221111111111111111111111", "positions_angstrom": [[7.484, 8.54, 6.19], [7.099, 0.85, 6.179], [1.597, 6.34, 5.848], [5.67, 0.429, 11.957], [5.424, 4.493, 12.077], [8.262, 0.131, 11.377], [4.735, 9.194, 8.857], [2.55, 7.342, 11.113], [6.748, 2.186, 5.312], [0.315, 0.556, 10.912], [2.865, 2.581, 6.315], [6.34, 3.605, 7.423], [8.898, 7.745, 6.237], [1.711, 3.65, 5.878], [1.023, 4.974, 6.489], [5.766, 0.5, 7.078], [1.107, 2.804, 13.52], [8.085, 4.741, 11.891], [5.43, 6.338, 5.954], [4.28, 2.982, 5.675], [6.938, 2.518, 11.042], [6.027, 9.98, 8.329], [9.657, 0.68, 8.009], [9.791, 2.872, 11.366], [5.428, 6.012, 7.569], [2.886, 7.628, 7.805], [1.308, 4.886, 8.091], [3.985, 4.926, 11.39], [1.508, 6.383, 10.33], [9.919, 5.189, 6.298], [6.616, 0.395, 9.498], [0.207, 5.087, 12.47], [6.574, 5.019, 8.206], [10.076, 2.051, 8.803], [5.82, 3.424, 5.882], [1.649, 2.75, 10.2], [6.893, 0.904, 10.988], [2.874, 4.601, 12.534], [1.435, 4.396, 13.322], [6.456, 7.503, 5.524], [3.93, 1.542, 10.33], [9.877, 5.026, 9.942], [7.07, 8.876, 7.738], [2.442, 7.655, 12.649], [6.755, 4.113, 11.21], [6.533, 4.809, 9.778], [9.623, 4.495, 11.438], [4.158, 1.084, 11.888], [9.623, 9.947, 10.666], [3.097, 2.569, 7.914], [2.08, 8.963, 5.718], [1.762, 10.338, 6.549], [2.645, 7.499, 6.2], [8.332, 1.097, 7.198], [2.472, 10.2, 7.993], [7.482, 9.965, 5.378], [10.321, 6.966, 8.248], [2.613, 8.69, 10.205], [4.007, 6.961, 5.511], [0.554, 5.849, 9.181], [3.173, -0.086, 12.407], [2.395, 1.121, 5.794], [9.418, 9.97, 9.057], [3.793, 4.11, 10.003], [0.201, 0.15, 6.878], [9.241, 6.435, 7.127], [7.943, 5.784, 7.818], [0.217, 2.054, 10.309], [3.154, 8.936, 8.726], [9.748, 8.612, 11.477], [3.12, 2.72, 9.528], [5.884, 4.93, 5.226], [5.355, 3.858, 21.279], [5.357, 7.359, 21.272], [7.883, 0.365, 21.473], [0.323, 7.588, 18.746], [7.88, 7.363, 21.47], [4.098, 0.358, 22.856], [5.353, 0.471, 19.058], [9.348, 3.861, 22.868], [2.628, 7.355, 21.463], [5.41, 9.726, 15.553], [3.919, 5.385, 19.386], [0.108, 0.371, 21.275], [3.779, -0.029, 17.833], [1.228, 5.576, 19.526], [4.1, 3.856, 22.862], [7.927, 2.415, 17.97], [3.343, 8.886, 16.607], [5.388, 2.11, 23.236], [9.422, 4.141, 14.737], [0.104, 3.859, 21.285], [9.349, 7.362, 22.857], [7.777, 5.777, 17.878], [0.181, 3.706, 19.175], [2.949, 2.104, 23.291], [2.71, 9.705, 14.877], [1.426, 8.544, 17.019], [0.14, 9.113, 23.219], [6.495, 5.641, 19.62], [1.517, 9.109, 21.752], [0.106, 7.357, 21.275], [2.632, 0.362, 21.466], [2.95, 9.106, 23.277], [9.68, 9.328, 18.232], [0.174, 0.28, 19.16], [5.206, 3.875, 19.079], [9.4, 1.932, 19.212], [8.199, 5.616, 23.29], [9.352, 0.362, 22.86], [5.359, 0.369, 21.277], [1.513, 2.109, 21.765], [3.461, 7.38, 18.032], [5.388, 9.11, 23.224], [4.101, 2.191, 18.995], [6.765, 5.611, 21.762], [2.593, 1.906, 17.634], [7.88, 3.862, 21.482], [6.632, 3.962, 17.648], [2.95, 5.611, 23.288], [5.117, 7.206, 19.205], [6.767, 9.113, 21.76], [1.428, 2.036, 19.624], [6.216, 7.17, 17.54], [6.532, 7.903, 15.603], [6.588, 2.196, 19.642], [4.097, 7.356, 22.852], [1.512, 5.606, 21.764], [8.201, 9.112, 23.288], [2.576, 5.452, 17.826], [0.139, 5.613, 23.236], [6.764, 2.112, 21.767], [5.901, 9.091, 19.537], [1.0, 0.738, 17.369], [9.059, 6.787, 18.9], [5.969, 2.408, 15.183], [4.407, 7.474, 15.395], [6.668, 0.781, 17.572], [1.323, 9.155, 19.697], [0.26, 0.526, 14.41], [8.201, 2.111, 23.296], [5.388, 5.61, 23.228], [0.14, 2.108, 23.239], [2.629, 3.858, 21.479], [3.955, 4.188, 17.053], [8.752, 1.664, 16.238], [2.955, 1.961, 15.625], [2.213, 0.948, 14.01], [6.57, 8.023, 13.584], [3.869, 2.173, 13.047], [10.029, 7.8, 14.559], [10.312, 9.601, 16.088], [10.185, 5.977, 15.331], [9.129, 4.169, 18.015], [6.832, 0.676, 15.484], [8.029, 9.318, 15.541], [8.126, 6.399, 15.987], [9.514, 2.202, 14.417], [0.668, 6.203, 17.107], [8.551, 8.999, 13.308], [3.995, 6.5, 11.015], [1.584, 5.158, 14.722], [4.185, 8.578, 13.506], [8.049, 0.961, 13.804], [4.317, 3.53, 14.905], [1.506, 3.651, 17.675]]}, "run_times": ["melt and quench of 2 cells with the learned potential PET-MAD, 64 runs (166 atoms): 2,063 to 6,118 s each on 4 vCPUs (AMD EPYC, Intel Xeon).", "r²SCAN relaxation, 128 runs (166 atoms): 125 to 1,102 s each on 16 vCPUs (AMD EPYC, Intel Xeon).", "HSE06 single point, 4 runs (166 atoms): 423 to 1,475 s each on 16 vCPUs (AMD EPYC, Intel Xeon)."]}